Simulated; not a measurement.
{"formula": "K2MgNpO6", "space_group": "Fm-3m", "property": "magnetic ground state among collinear orders", "method": {"name": "r²SCAN", "program": "dft", "known_error": "On oxides and halides that come out as metals without a U in our tests, it told rightly whether a magnet has a net moment or is an antiferromagnet in 25 of 44, and gave moments to 32 of 38 that have no magnetic order."}, "notes": ["The moments are spins alone, and a site's is that within a sphere whose radius is about 0.4 of its atom's shortest bond.", "The values with spin–orbit coupling rest on a further run, with no atom moved and the spins started along c. All the others leave it out.", "Without a U, r²SCAN can turn an insulating oxide or halide with moments into a metal.", "r²SCAN can give a metal moments that are too large, or that the real one lacks, and can choose the wrong order."], "caution": "Some of these results are doubtful; see the notes after them.", "structure": {"cell": {"a": 8.182}, "sites": [["K", "8c", 0.25, 0.25, 0.25], ["Mg", "4a", 0, 0, 0], ["Np", "4b", 0.5, 0.5, 0.5], ["O", "24e", 0.2566, 0, 0]], "relaxed_in": "r²SCAN", "starting_structure": "a calculated one from the Alexandria database"}, "values": {"magnetic_order": "ferromagnetic", "kind_of_order_is_decided_in_this_method": false, "net_moment_μB_per_formula_unit": 1.0, "magnetisation_T": 0.085, "site_moments_μB": {"Np": -0.06, "O": 0.17}, "spin_polarisation_at_fermi_level_percent": -100, "whole_band_gap_of_the_insulating_spin_eV": 1.45, "with_spin_orbit": {"sizes_of_spin_moments_μB": {"O": 0.08}, "net_spin_moment_μB_per_formula_unit": 0.54}, "without_it_on_the_same_k_points": {"sizes_of_spin_moments_μB": {"O": 0.17}, "net_spin_moment_μB_per_formula_unit": 1.0}, "list_of_orders": [{"order": "parallel spins", "energy_meV_per_magnetic_atom": 0}, {"order": "spins opposed in half of the O–O pairs at 4.09 Å (0.2 μB on only 2/3 of the O)", "energy_meV_per_magnetic_atom": 6.5}, {"order": "no moments", "energy_meV_per_magnetic_atom": 12.4}]}, "ground_state": {"method": "r²SCAN", "program": "dft", "energy_above_hull_meV_per_atom": 127}, "notes_on_the_results": {"notes": ["By their coarse meshes of k-points, the list's energies can be several meV off.", "The polarisation is averaged over about 0.1 eV, and is negative since it favours the minority spin.", "The magnetic order is undecided, since the lowest states are too close to rank with confidence. One of them has opposed spins and no net moment, and the values are for another.", "This is the lowest state found from nine collinear starts. The list's distances and energies, per O, are from rougher runs with fewer k-points, on the structure relaxed from parallel spins. With the two compared states relaxed and with the full k-points, the best other state lies 3.8 meV per O higher.", "It is a half-metal, with its gap in the majority spin.", "Spin–orbit coupling takes the ground state's density of states at the Fermi level from 0.95 to 0.71 per eV per atom. So large a change may come from a sharp peak, and is then unreliable."]}}